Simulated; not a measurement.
{"formula": "MgGaAl", "space_group": "Pnma", "property": "plasma frequency and Fermi velocity", "method": {"name": "r²SCAN", "program": "The DFT code and BoltzTraP2 26.3.1", "known_error": "In our tests on 28 metals, its plasma frequencies missed the measured ones by 13% in the median and were mostly too high, most of all in the magnets Fe and FeSn, at 1.7 and 2.6 times the measured."}, "notes": ["BoltzTraP2 interpolated the bands from 1092 irreducible k-points. The sums over the Fermi surface are at 300 K, without spin–orbit coupling. The plasma frequency is Drude's, unscreened. All electrons are taken to have one mean free path λ, which isn't calculated. Correlations that make electrons heavier are left out."], "structure": {"cell": {"a": 6.94, "b": 4.051, "c": 7.8}, "sites": [["Mg", "4c", 0.0338, 0.25, 0.1659], ["Ga", "4c", 0.2599, 0.25, 0.8704], ["Al", "4c", 0.1361, 0.25, 0.5578]], "relaxed_in": "r²SCAN", "starting_structure": "a calculated one from the Alexandria database"}, "values": {"plasma_frequency_eV": 5.12, "rms_fermi_velocity_1e5_m_per_s": 8.26, "resistivity_times_mean_free_path_1e-16_ohm_m2": 16.3, "lowest_plasma_frequency_eV": 4.1, "highest_plasma_frequency_eV": 6.34, "resistivity_times_mean_free_path_along_best_axis_1e-16_ohm_m2": 11.0, "resistivity_times_mean_free_path_along_worst_axis_1e-16_ohm_m2": 24.2}, "ground_state": {"method": "r²SCAN", "program": "dft", "energy_above_hull_meV_per_atom": 0, "magnetic_order": "none"}, "notes_on_the_results": {"notes": ["The plasma frequency is 6.34 eV along b, 4.64 along c and 4.10 along a, with a root mean square of 5.12. On their own k-mesh, these sums have 0.27 states per eV and atom at the Fermi level.", "The resistivity times λ is 11.0 × 10⁻¹⁶ Ω m² along b, 19.1 along c and 24.2 along a, with a harmonic mean of 16.3."]}, "run_times": {"this_property": ["r²SCAN single point with band energies, 7 runs (12 atoms, 224 k-points): from 9 s (bands at 75 k-points) to 17 s (bands at 1,092 k-points) on 16 vCPUs (AMD EPYC), summing to 98 s.", "BoltzTraP2, band interpolation and Boltzmann transport, 4 runs (12 atoms, 9 bands): from 11 s (75 irreducible k-points) to 24 s (1,092 irreducible k-points) on 4 vCPUs (AMD EPYC), summing to 60 s.", "Together these used 30 vCPU-minutes."]}}